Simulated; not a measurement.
{"material": "amorphous Ge₄₀Se₅₂Te₈", "nominal_atomic_percent": {"Ge": 40.0, "Se": 52.0, "Te": 8.0}, "how_its_cells_were_made": "A learned potential (a NEP) cooled 6 melts of about 100 atoms (starting temperature 1200 K) at 0.7 K/ps, under 0.3 GPa, and another, PET-MAD, annealed them. VASP, in r²SCAN+rVV10 without spin, then relaxed each glass's atoms and volume at 0 K. The melts were cooled under a load, which was chosen to bring six trial glasses near their measured densities. So fast a quench leaves more disorder than a real glass has, and the composition may really crystallise or unmix.", "cell": "Number 1 of 6. One cell's values scatter about the glass's.", "atoms_in_the_cell": {"Ge": 40, "Se": 52, "Te": 8}, "structure": {"method": "A learned potential's quench, last relaxed in r²SCAN+rVV10 by our DFT code.", "cubic_cell_side_angstrom": 14.157, "positions_angstrom": {"Ge": [[9.04, 6.96, 12.07], [13.27, 4.7, 3.68], [0.67, 3.74, 10.16], [5.59, 1.02, 3.02], [2.17, 10.13, 11.61], [2.49, 3.05, 3.16], [10.12, 9.61, 0.71], [13.83, 8.66, 8.74], [3.58, 11.68, 10.03], [7.42, 4.62, 8.81], [2.38, 6.49, 4.35], [1.19, 0.1, 10.91], [4.79, 4.48, 11.19], [11.08, 13.12, 7.03], [7.55, 0.26, 6.51], [6.2, 14.13, 14.01], [7.19, 9.19, 4.39], [4.41, 0.73, 10.4], [8.17, 6.52, 6.52], [8.84, 2.77, 1.4], [3.47, 7.45, 13.35], [9.6, 2.14, 13.06], [10.55, 9.89, 9.33], [0.4, 0.51, 1.47], [9.63, 13.18, 13.54], [13.38, 12.02, 3.03], [0.73, 12.69, 14.01], [13.01, 2.94, 12.77], [9.56, 11.34, 6.09], [0.81, 6.08, 7.6], [7.97, 10.69, 12.07], [10.69, 5.95, 1.19], [7.6, 2.17, 9.48], [10.63, 2.57, 4.47], [1.85, 9.52, 1.3], [0.2, 11.68, 6.3], [2.6, 9.47, 6.69], [8.91, 6.14, 4.21], [5.47, 10.37, 0.85], [12.06, 1.12, 2.1]], "Se": [[2.03, 2.21, 1.0], [12.15, 8.48, 10.38], [10.48, 11.07, 12.76], [13.39, 11.02, 0.85], [8.57, 5.12, 0.57], [4.23, 8.25, 1.35], [6.45, 4.88, 6.64], [3.4, 8.63, 4.47], [11.7, 4.59, 5.44], [14.0, 12.52, 11.8], [7.64, 0.37, 4.12], [4.36, 8.83, 11.67], [0.13, 6.83, 3.56], [6.22, 6.13, 10.3], [13.59, 1.67, 10.47], [2.49, 11.8, 5.78], [8.76, 0.24, 11.69], [3.49, 5.16, 2.71], [11.48, 0.54, 13.82], [13.61, 4.24, 8.21], [7.02, 7.15, 3.16], [7.51, 12.1, 7.12], [0.49, 2.92, 4.43], [10.88, 3.72, 11.77], [4.05, 1.91, 4.59], [4.06, 5.11, 13.34], [7.06, 8.62, 6.7], [8.06, 12.85, 1.07], [6.14, 2.48, 11.52], [11.34, 13.17, 3.14], [13.46, 7.64, 6.64], [9.48, 5.83, 8.38], [0.27, 4.89, 12.13], [8.51, 3.78, 3.98], [1.49, 7.35, 9.51], [10.55, 9.37, 7.04], [9.28, 10.42, 3.94], [10.72, 7.28, 3.15], [2.81, 11.37, 13.8], [13.29, 13.81, 6.46], [8.55, 8.97, 10.32], [2.72, 5.39, 6.41], [5.89, 1.37, 7.8], [5.58, 12.76, 10.87], [1.22, 13.28, 3.26], [4.55, 13.53, 1.71], [1.18, 7.83, 13.72], [2.83, 0.87, 12.37], [0.08, 10.97, 8.58], [6.33, 2.36, 1.13], [12.3, 4.19, 1.49], [13.31, 10.3, 4.66]], "Te": [[2.36, 13.7, 8.65], [3.13, 3.61, 9.32], [10.73, 12.47, 9.56], [9.92, 1.37, 7.08], [4.71, 10.25, 8.15], [11.47, 7.6, 13.49], [7.67, 8.67, 13.92], [5.53, 10.99, 3.54]]}}, "density": {"method": "The volume that VASP's r²SCAN+rVV10 gave after the learned potential's quench.", "known_error": "It was about 4% under the measured density in 32 chalcogenide glasses and films.", "g_per_cm3": 4.7}, "thermal_conductivity": {"method": "Calculated by the harmonic theory of Allen and Feldman, in r²SCAN+rVV10 without spin, by our plane-wave PAW DFT code. That relaxed the cell's atoms again at its volume, to 0.003 eV/Å, and found its force constants by perturbation theory, at 300 eV and Γ. They were interpolated to 4×4×4 wavevectors. The long-ranged forces of the Born charges are left out in this cell, where the filled and empty levels at that k-point, which may be a defect's, lie within 0.5 eV, and the levels there are smeared by 0.05 eV. A mode's diffusivity sums its couplings to the others by the heat flux, and we gave that sum's delta function a Gaussian's standard deviation of 0.39 meV, which is four spacings of the lower half of the modes. The modes have Bose–Einstein statistics, and the structure is frozen at every temperature. Anharmonicity, the long free paths of sound waves, any electrons' heat and a film's interfaces are left out.", "known_error": "It usually reads low, and it failed its check on changes. For about 35 chalcogenide glasses and films at room temperature, it gave a median of about 0.75 of the measured value, and 0.6 to 1.15 for eight in ten. Most bulk selenides read about 0.7, as did Ge₂Sb₂Te₅, the best-measured film, while one laboratory's films and two Te-rich glasses mostly read high. It followed the changes among bulk Ge–Ga–Se glasses, but among like tellurides it did worse than assuming none. Other temperatures are unchecked, and many such glasses soften or crystallise below 600 K.", "at_300_k_w_per_m_k": 0.167, "along_x_y_and_z_at_300_k_w_per_m_k": [0.14, 0.187, 0.173], "by_temperature_w_per_m_k": {"100 K": 0.151, "150 K": 0.16, "200 K": 0.164, "250 K": 0.166, "300 K": 0.167, "400 K": 0.168, "500 K": 0.169, "600 K": 0.169}}, "run_times": ["r²SCAN+rVV10 relaxation, perturbation theory and Allen–Feldman sums in our DFT code (100 atoms): 886 s on 16 vCPUs (AMD EPYC)."]}